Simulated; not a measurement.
{"formula": "MgZn2Se3", "space_group": "Cc", "property": "point defect", "of": {"defect": "Zn vacancy", "site": ["Zn", "4a", 0.0007, 0.2527, 0.5005]}, "method": {"name": "r²SCAN supercell at one k-point, searched from several starting structures in PBEsol, corrected for its size, and set against HSE06's band edges", "program": "VASP 6.6.1, with our DFT code for the band edges and the permittivity, and pydefect 0.10.1 for the correction", "known_error": "This sort of defect wasn't checked systematically, but donors' levels deeper than 0.1 eV were 0.4 eV from measured ones on average, and anion vacancies' 0.6 eV, and localised holes were up to 0.8 eV too deep; formation energies were 0.5 eV off for Schottky and Frenkel pairs, nearly all in halides, and a like calculation of neutral oxygen vacancies was 0.8 eV off."}, "notes": ["At a charge of 0 or above, the vacancy's holes can bond the anions around it in many ways. So further starting structures brought those anions together, or moved one towards the empty site. The most promising new structures, if any, were also relaxed in r²SCAN, and count where it finds them clearly lower. A still lower one isn't ruled out.", "The remaining notes are on the crystal's structure and ground state.", "The gap in r²SCAN is typically 20 to 30% too narrow, by our tests."], "caution": "Some of these results are doubtful; see the notes after them.", "structure": {"cell": {"a": 7.051, "b": 12.238, "c": 7.042, "beta": 109.34}, "sites": [["Mg", "4a", 0, 0.0856, 0], ["Zn", "4a", 0.0007, 0.2527, 0.5005], ["Zn", "4a", 0.0019, 0.4172, 0.0005], ["Se", "4a", 0.37, 0.411, 0.1162], ["Se", "4a", 0.3714, 0.2432, 0.629], ["Se", "4a", 0.3861, 0.0824, 0.1296]], "relaxed_in": "r²SCAN", "starting_structure": "a calculated one from the Alexandria database"}, "values": {"host_band_gap_eV": 2.78, "stable_charges": [2, -1, -2], "transition_levels": [{"charges": "+2/-1", "above_valence_band_eV": null, "below_conduction_band_eV": null}, {"charges": "-1/-2", "above_valence_band_eV": 1.38, "below_conduction_band_eV": 1.4, "kind": "hole localised at the defect"}], "formation_energy_with_fermi_level_at_valence_band_top_eV": {"+2": 1.41, "0": 2.5, "-1": 2.81, "-2": 4.2}, "formation_energy_with_fermi_level_in_mid_gap_eV": 1.42, "growth_for_these_energies": {"favours_the_defect": "most", "chemical_potentials_from_elements_at_0_K_eV": {"Zn": -1.67}, "in_equilibrium_with": ["the phases into which the crystal would decompose, in its place", "solid MgSe from the Materials Project", "solid ZnSe from the Materials Project", "solid MgSe₂ from the Materials Project"]}, "opposite_growth": {"chemical_potentials_from_elements_at_0_K_eV": {"Zn": 0.0}, "in_equilibrium_with": ["the phases into which the crystal would decompose, in its place", "elemental Zn"], "adds_to_formation_energy_eV": 1.67}, "unpaired_electrons": {"+2": 0, "-1": 1, "-2": 0}, "capture_of_a_carrier": {"charge_before": -1, "captures": "electron", "zero_phonon_line_eV": 1.4, "relaxation_energy_eV": 0.43, "mean_phonon_energy_meV": 22, "huang_rhys_factor": 19.9, "classical_barrier_to_nonradiative_capture_eV": 0.54, "emission_peak_if_radiative_eV": 0.97, "emission_width_at_300_K_eV": 0.36}}, "ground_state": {"method": "r²SCAN", "program": "our DFT code", "energy_above_hull_meV_per_atom": 13, "magnetic_order": "none"}, "notes_on_the_results": {"notes": ["Charges from +4 to −2 were calculated, in a supercell of 48 atoms whose images lie 10.8 Å apart. There, at one mean-value k-point, away from Γ, VASP relaxed 43 defect structures with PBEsol, and then, with r²SCAN, the best at each charge that the defect held. A relaxation stops, often at its first step in the second functional, once it is predicted to gain under 4 meV more in the first or 8 meV in the second, and that gain is counted. One that runs out of steps may have up to 50 meV left. The size correction (after Kumagai and Oba) uses a static permittivity of 8.4 to 8.5 by axis. Of two sites it is on the one that is lowest at a charge of −2, by 0.03 eV in PBEsol. Its other charges were started only there, and on another site its levels may differ.", "Aligned by the mean electrostatic potential, HSE06's valence-band top lies 0.34 eV below r²SCAN's, and its conduction-band bottom 0.14 eV above r²SCAN's, whose gap is 2.31 eV with the supercell's settings. Unless it is said below, a deep level stays put while those edges move, so its depth changes by that edge's shift.", "The level (+2/−1) isn't settled, since if the localised hole comes out too deep, it comes out too near the valence band. The crossing (+2/−2) doesn't depend on that, and lies 0.70 eV above the valence-band top. At the level (−1/−2) the hole is localised on a single Se (one with 1 Mg and 2 Zn neighbours). Its energy is taken from the orbital that it empties, in the distorted cell with that orbital filled, since r²SCAN would spread it out, and moves with the valence-band top from r²SCAN to HSE06.", "At a charge of −2, its 4 nearest Se (at first 2.46 Å away) move about 0.05 Å inwards. At a charge of +2, one Se atom nearby moves 3.1 Å, into the empty site, and then has 3 Se at 2.53 to 2.61 Å. At a charge of −1 the defect has the localised hole. 63% of its orbital is on one Se. The Se's 2 bonds to Zn, of 2.39 Å, lengthen by 0.09 Å, and its bond to Mg, of 2.50 Å, lengthens by 0.08 Å. The Se moves 0.30 Å relative to those neighbours.", "At a charge of 0 it or the atoms near it can rearrange, but the best such structure that was found misses being stable by 0.15 eV where it comes nearest: one Se atom nearby moves 1.2 Å towards the site, and then has 1 Se at 2.44 Å and 2 Mg at 2.67 Å.", "These energies put the crystal 13 meV per atom above its competing phases of other formulas, which is within the functional's error, so it is taken as level with them, which narrows the chemical potentials' range or fixes them.", "At a charge of −1 the defect can capture an electron from the conduction-band bottom, which frees 1.40 eV. The atoms then move, by 3.9 amu^½ Å in mass-weighted distance, and give 0.43 eV to phonons, so the emission peaks at 0.97 eV. Of that relaxation, 0.12 eV is the correction for the cell's size, mostly for the ions' polarisation beyond it. The motion and its forces are only those within the cell. By the forces that set off that motion, the phonons' mean energy is 22 meV, and so the Huang–Rhys factor is 20. That makes the band 0.23 eV wide at half its height in the cold, and 0.36 eV at 300 K. The two states' parabolas cross 0.54 eV up, which is the classical barrier to capture without light. Any error in HSE06's gap passes into these energies. Stiff modes rule the phonons' mean energy, so the Huang–Rhys factor is a lower bound. In our tests in GaN, this method's emission peaks were 0.15 to 0.9 eV too low.", "These numbers aren't settled, and are only for information. Counted from the valence-band top, the runs put the level (+2/−1) at 0.47 eV.", "With the Fermi level less than 0.68 eV below the conduction-band bottom its energy is below zero, so it would form until it had pushed the Fermi level back.", "At a charge of +2 it has in effect become Se on Zn's site beside a vacancy of Se. No barrier to that change was calculated, so a plain vacancy may persist, with other levels. Only the nearest neighbours are listed, so longer bonds may be left out. HSE06 often makes so wide a gap too narrow, by a few tenths of an eV or, in the widest, by over 2 eV, so levels may lie further from one edge or both than is given, and one just inside the true gap may be missed. The edges' error also passes into the formation energies of charged states, and of those with a shallow or localised carrier."]}, "run_times": {"this_property": ["Our DFT code, r²SCAN single point (12 atoms, 36 k-points): 13 s on 4 vCPUs (AMD EPYC).", "Our DFT code, HSE06 single point (12 atoms, 36 k-points): 69 s on 16 vCPUs (AMD EPYC).", "Our DFT code, r²SCAN single point with band energies (12 atoms, 4×4×4 k-mesh, bands at 4 k-points): 18 s on 4 vCPUs (AMD EPYC).", "Our DFT code, r²SCAN DFPT Γ-point phonons, permittivity and Born charges with their ground state (12 atoms, 60 k-points, 5×5×5 k-mesh for the density and further k-points of its own for the field's response): 1.8 min on 16 vCPUs (AMD EPYC).", "pydefect, finite-size charge corrections, 45 runs: 2 to 4 s each on 4 vCPUs, summing to 98 s.", "Its runs, timed or not, include those on the perfect crystal, and any on an element, but not those behind its hull of competing phases."]}}